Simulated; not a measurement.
{"formula": "Pb2AuI7", "space_group": "P-1", "property": "Seebeck coefficient against doping and temperature", "of": {"carriers": "electrons"}, "method": {"name": "Boltzmann equation at a constant relaxation time, on r²SCAN's bands with spin–orbit coupling and without rVV10", "program": "The DFT code and BoltzTraP2 26.3.1", "known_error": "In our tests on 18 doped crystals with gaps under 1 eV in r²SCAN, it missed 76 measured coefficients by 24 μV/K in the median, and nine in ten by under 100. Our checks add no k-points between the lines that a note describes, so a value can occasionally be off by several times what they show, above all where many bands cross near an edge, as in a supercell."}, "notes": ["Each mass is that of one parabolic band with as many electrons and the same conductivity or Seebeck coefficient. Those are of the electrons alone, and count the undoped crystal's own among them.", "While one sign of carrier conducts, the coefficient depends on how the relaxation time changes with energy, and not on its length. The second set of values has scattering in proportion to the density of states, which in doped crystals missed measurements by more, nearly always falling short, and sometimes had the wrong sign.", "The highest power factor is sought among the dopings of 10¹⁷ to 10²¹ per cm³ that give the coefficient the carriers' own sign, and leave the Fermi level within 0.5 eV of the gap.", "Doping only moves the Fermi level in the static crystal's bands, which is crude at 10²¹ per cm³. Phonon drag and polarons are left out, and whether the crystal can be so doped or so heated isn't calculated.", "The remaining notes are on the crystal's structure and ground state.", "With spin–orbit coupling a gap in r²SCAN+rVV10 is usually too narrow, so it needn't be nearer the real one than the gap without."], "caution": "Some of these results are doubtful; see the notes after them.", "values": {"net_doping_per_cm3": [1e+18, 1e+19, 1e+20, 1e+21], "seebeck_coefficient_microvolt_per_K": {"300 K": [-636, -438, -244, -65], "600 K": [-688, -495, -297, -94], "900 K": [-364, -479, -315, -106]}, "seebeck_coefficient_with_scattering_by_density_of_states_microvolt_per_K": {"300 K": [-585, -388, -203, -66], "600 K": [-670, -477, -281, -93], "900 K": [-435, -481, -307, -104]}, "seebeck_coefficient_by_axis_microvolt_per_K": {"best conducting": {"300 K": [-638, -440, -246, -67], "600 K": [-693, -497, -299, -95], "900 K": [-502, -498, -316, -106]}, "second": {"300 K": [-613, -415, -220, -26], "600 K": [-628, -468, -270, -72], "900 K": [293, -263, -296, -100]}, "third": {"300 K": [-600, -401, -205, -21], "600 K": [-566, -453, -255, -53], "900 K": [515, -16, -274, -77]}}, "conductivity_over_relaxation_time_1e18_per_ohm_m_s": {"300 K": [0.037, 0.36, 3.6, 30], "600 K": [0.031, 0.3, 3.0, 25], "900 K": [0.1, 0.28, 2.5, 21]}, "conductivity_over_relaxation_time_by_axis_1e18_per_ohm_m_s": {"best conducting": {"300 K": [0.1, 1.0, 10, 85], "600 K": [0.087, 0.86, 8.5, 72], "900 K": [0.27, 0.78, 7.1, 59]}, "second": {"300 K": [0.0052, 0.051, 0.49, 2.8], "600 K": [0.0035, 0.034, 0.33, 2.2], "900 K": [0.027, 0.033, 0.25, 1.8]}, "third": {"300 K": [0.0023, 0.023, 0.21, 1.0], "600 K": [0.0014, 0.014, 0.13, 0.77], "900 K": [0.021, 0.016, 0.091, 0.61]}}, "undoped_seebeck_coefficient_microvolt_per_K": {"600 K": -431, "900 K": -302}, "undoped_seebeck_coefficient_with_scattering_by_density_of_states_microvolt_per_K": {"600 K": -495, "900 K": -394}, "undoped_seebeck_coefficient_by_axis_microvolt_per_K": {"best conducting": {"600 K": -667, "900 K": -477}, "second": {"600 K": 465, "900 K": 369}, "third": {"600 K": 709, "900 K": 550}}, "undoped_conductivity_over_relaxation_time_1e18_per_ohm_m_s": {"600 K": 0.0036, "900 K": 0.095}, "undoped_conductivity_over_relaxation_time_by_axis_1e18_per_ohm_m_s": {"best conducting": {"600 K": 0.0087, "900 K": 0.23}, "second": {"600 K": 0.0012, "900 K": 0.03}, "third": {"600 K": 0.0009, "900 K": 0.024}}, "undoped_carriers_of_each_sign_per_cm3": {"600 K": 8.8e+16, "900 K": 2.8e+18}, "fermi_level_above_the_conduction_band_bottom_eV": {"300 K": [-0.12, -0.06, 0.0, 0.11], "600 K": [-0.31, -0.19, -0.06, 0.1], "900 K": [-0.41, -0.32, -0.14, 0.08]}, "conductivity_mass_in_electron_masses": {"300 K": [0.77, 0.77, 0.79, 0.95], "600 K": [0.93, 0.93, 0.95, 1.1], "900 K": [1.1, 1.1, 1.1, 1.4]}, "seebeck_mass_in_electron_masses": {"300 K": [3.0, 3.0, 3.0, 2.2], "600 K": [2.4, 2.4, 2.3, 1.7], "900 K": [1.8, 1.8, 1.8, 1.3]}, "highest_power_factor_over_relaxation_time_1e10_W_per_m_K2_s": {"300 K": 25, "600 K": 35, "900 K": 35}, "doping_at_that_power_factor_per_cm3": {"300 K": 3e+20, "600 K": 4e+20, "900 K": 4e+20}, "seebeck_coefficient_at_that_power_factor_microvolt_per_K": {"300 K": -164, "600 K": -187, "900 K": -196}, "gap_of_these_bands_eV": 0.88}, "structure": {"cell": {"a": 4.53, "b": 7.454, "c": 12.251, "alpha": 76.01, "beta": 84.22, "gamma": 73.19}, "sites": [["Pb", "2i", 0.3413, 0.2267, 0.6415], ["Au", "1a", 0, 0, 0], ["I", "1b", 0, 0, 0.5], ["I", "2i", 0.0197, 0.8997, 0.8045], ["I", "2i", 0.2367, 0.2904, 0.9049], ["I", "2i", 0.3007, 0.4634, 0.3629]], "relaxed_in": "r²SCAN+rVV10", "starting_structure": "a calculated one from the Open Quantum Materials Database"}, "ground_state": {"method": "r²SCAN+rVV10", "program": "dft", "energy_above_hull_meV_per_atom": 0, "magnetic_order": "none"}, "notes_on_the_results": {"notes": ["The undoped crystal's own electrons and holes change the coefficient by 10 μV/K or more up to 10¹⁹ per cm³ at 900 K, and the second set's often at heavier doping and lower temperature too. Those values hang on the gap, and on giving electrons and holes the same relaxation time. r²SCAN usually makes a gap too narrow. HSE06 gives these bands a gap of 1.29 eV.", "The bands have a gap of 0.88 eV, against a gap of 0.99 eV without spin–orbit coupling.", "Within 0.3 eV of their bottom, the conduction bands have minima at the zone-boundary point k = (0.5, 0.5, 0) (one valley). Here k is in the reciprocal axes of the conventional cell. Valleys with a barrier of under 15 meV between them count as one. Where two bands cross, the interpolation can make the crossing look like a valley.", "The sums count the calculated bands' states within 1.2 eV of the band edges, with BoltzTraP2's limit on the Fermi function's argument (fd._FD_XMAX) set to 60. For the second set, our script finds the mean squared velocity at each energy in bins of 0.005 meV, on up to eight randomly shifted k-meshes.", "BoltzTraP2 interpolated the bands from 2,068 k-points that symmetry leaves distinct, and misses further points near the edges by about 1 meV. The crystal's lattice planes lie up to 11.9 Å apart, so each k-point near a band edge was put on a line of 12 across the zone, at right angles to those planes. As a check, the sums were repeated with lines of half as many, and with a Fourier series that is smoother from one line to the next, each time with other random shifts. That changes the given tables of Seebeck coefficients and conductivities by 1% or less, with a coefficient's size taken as at least 86 μV/K and at most 500.", "The undoped values hang on the gap, and the coefficient above all on the assumption that electrons and holes have the same relaxation time. At 600 K they hold only for a perfect crystal, since a real one's defects can outnumber so few carriers. At 300 K so few carriers cross the gap that they aren't given.", "The values without an axis are for grains of all orientations side by side. In so low a symmetry the axes are the conductivity's principal ones, which are found anew at each doping and temperature. It can conduct under 5% as well along the second and along the third as it does at best, so the coefficient there is of little use, and a few carriers of the other sign can set it.", "The remaining notes are on the crystal's structure and ground state.", "In our tests on compounds of Rh, Ir, Pd, Pt or Au with oxygen or a halogen, so narrow a gap in r²SCAN+rVV10 was typically 45 to 65% narrower than HSE06's, which may itself be too wide."]}, "run_times": {"this_property": ["r²SCAN single point (10 atoms, 30 k-points): 17 s on 4 vCPUs (AMD EPYC).", "r²SCAN single point (10 atoms, 120 k-points): 14 s on 16 vCPUs (AMD EPYC).", "r²SCAN single point with band energies, 2 runs (10 atoms, 30 k-points): 16 s (bands at 98 k-points) and 21 s (bands at 131 k-points) on 16 vCPUs (AMD EPYC).", "r²SCAN+SOC single point with band energies, 5 runs (10 atoms, 30 k-points): from 38 s (bands at 132 k-points) to 67 s (bands at 154 k-points) on 16 vCPUs, summing to 4.4 min.", "r²SCAN+SOC single point with band energies, 7 runs (10 atoms, 30 k-points): from 2.0 min to 3.8 min (both of those: bands at 212 k-points) on 16 vCPUs (Intel Xeon), summing to 23 min.", "BoltzTraP2, band interpolation and Boltzmann transport, 3 runs (10 atoms, 10 bands): from 22 s to 51 s (both of those: 2,068 irreducible k-points) on 4 vCPUs (AMD EPYC), summing to 96 s.", "BoltzTraP2, band interpolation and search for valleys (10 atoms, 10 bands, 593 irreducible k-points): 7 s on 4 vCPUs (AMD EPYC).", "Together these used 7.6 vCPU-hours."]}}